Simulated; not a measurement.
{"formula": "C8H4N2S2", "space_group": "P2_1/c", "property": "effective masses", "method": {"name": "r²SCAN+rVV10 without spin–orbit coupling or phonons, as the bare bands' conductivity masses, averaged over each edge's carriers at 300 K", "program": "The DFT code and BoltzTraP2 26.3.1", "known_error": "We have no test on crystals of molecules or on bands as narrow as its electrons', whose masses depend strongly on the functional, and whose real carriers often hop as small polarons."}, "notes": ["A carrier's mass is the harmonic mean over directions.", "The distance to the next band is the least at one k-point, among the states within 0.1 eV of the edge.", "Coordinates of k are in the reciprocal axes of the conventional cell.", "The remaining notes are on the crystal's structure and ground state.", "In a crystal of molecules, the gap in r²SCAN+rVV10 was typically 35 to 45% narrower than by G₀W₀ in our tests."], "values": {"electron_mass_mₑ": 8.1, "electron_masses_by_direction_mₑ": {"along b": 4.3, "at 23° from [101]": 9.4, "at 13° from [10−1]": 27}, "electron_density_of_states_mass_mₑ": 14, "effective_density_of_conduction_states_at_300_K_per_cm3": 1.2e+21, "conduction_bottom_at": "near k = (0.14, 0, −0.39)", "distance_to_the_next_conduction_band_eV": 0.0, "hole_mass_mₑ": 2.9, "hole_masses_by_direction_mₑ": {"at 2° from a": 1.1, "at 2° from the normal to the ab plane": 12, "along b": 19}, "hole_density_of_states_mass_mₑ": 4.3, "effective_density_of_valence_states_at_300_K_per_cm3": 2.2e+20, "valence_top_at": "Γ", "distance_to_the_next_valence_band_eV": 0.0}, "structure": {"cell": {"a": 3.816, "b": 15.897, "c": 6.937, "beta": 120.06}, "sites": [["C", "4e", 0.0167, 0.0844, 0.0567], ["C", "4e", 0.2971, 0.5527, 0.6504], ["C", "4e", 0.3188, 0.0312, 0.2095], ["C", "4e", 0.3175, 0.7023, 0.5823], ["H", "4e", 0.4062, 0.7323, 0.0991], ["H", "4e", 0.4404, 0.556, 0.1345], ["N", "4e", 0.0077, 0.6694, 0.4116], ["S", "4e", 0.384, 0.1346, 0.6989]], "relaxed_in": "r²SCAN+rVV10", "starting_structure": "a measured one from the Crystallography Open Database"}, "ground_state": {"method": "r²SCAN+rVV10", "program": "dft", "energy_above_hull_meV_per_atom": 226, "magnetic_order": "none"}, "notes_on_the_results": {"notes": ["The conduction band comes within 0.02 eV of its bottom at Γ too."]}, "run_times": {"this_property": ["r²SCAN+rVV10 single point with band energies, 5 runs (32 atoms, 24 k-points): from 9 s (bands at 62 k-points) to 22 s (bands at 320 k-points) on 16 vCPUs, summing to 80 s.", "r²SCAN+rVV10 single point with band energies (32 atoms, 24 k-points, bands at 1 k-point): 21 s on 4 vCPUs (Intel Xeon).", "BoltzTraP2, band interpolation and Boltzmann transport (32 atoms, 4 bands, 569 irreducible k-points): 5 s on 4 vCPUs (AMD EPYC).", "Together these used 23 vCPU-minutes."]}}